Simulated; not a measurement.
{"formula": "SrCaMgAg", "space_group": "F-43m", "property": "plasma frequency and Fermi velocity", "method": {"name": "r²SCAN", "program": "The DFT code and BoltzTraP2 26.3.1", "known_error": "In our tests on 28 metals, its plasma frequencies missed the measured ones by 13% in the median and were mostly too high, most of all in the magnets Fe and FeSn, at 1.7 and 2.6 times the measured."}, "notes": ["BoltzTraP2 interpolated the bands from 165 irreducible k-points. The sums over the Fermi surface are at 300 K, without spin–orbit coupling. The plasma frequency is Drude's, unscreened. All electrons are taken to have one mean free path λ, which isn't calculated. Correlations that make electrons heavier are left out."], "values": {"plasma_frequency_eV": 5.08, "rms_fermi_velocity_1e5_m_per_s": 5.98, "resistivity_times_mean_free_path_1e-16_ohm_m2": 12.9}, "structure": {"cell": {"a": 7.871}, "sites": [["Sr", "4a", 0, 0, 0], ["Ca", "4b", 0.5, 0.5, 0.5], ["Mg", "4c", 0.25, 0.25, 0.25], ["Ag", "4d", 0.75, 0.75, 0.75]], "relaxed_in": "r²SCAN", "starting_structure": "a calculated one from the Alexandria database"}, "ground_state": {"method": "r²SCAN", "program": "dft", "energy_above_hull_meV_per_atom": 118, "magnetic_order": "none"}, "notes_on_the_results": {"notes": ["On their own k-mesh, these sums have 0.84 states per eV and atom at the Fermi level."]}, "run_times": {"this_property": ["r²SCAN single point with band energies, 5 runs (4 atoms, 7×7×7 k-mesh): from 17 s (bands at 35 k-points) to 45 s (bands at 320 k-points) on 4 vCPUs (Intel Xeon), summing to 2.4 min.", "BoltzTraP2, band interpolation and Boltzmann transport, 3 runs (4 atoms, 4 bands): from 12 s (35 irreducible k-points) to 17 s (165 irreducible k-points) on 4 vCPUs (Intel Xeon), summing to 41 s.", "Together these used 12 vCPU-minutes."]}}